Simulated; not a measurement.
{"material": "Au₅Sn with Pt on 2 of 20 Au sites and In on 1 of 4 Sn sites", "family": "alloyed compounds of solder joints and wire bonds", "design": {"compound": "Au5Sn", "pad_additive": "Pt", "pad_percent": 10, "solder_additive": "In", "solder_percent": 10}, "formula": "Au18Pt2Sn3In", "started_from": "a measured structure of the plain compound (Osada et al., Transactions of the Japan Institute of Metals, 1974; Crystallography Open Database 1510571)", "space_group_of_that_start": "R32", "method": "r²SCAN, at 0 K, with the cell and atoms relaxed and without spin–orbit coupling", "check_against_measurements": {"summary": "For plain compounds the change of volume passed its check against diffraction, where differences between two missed by 1.6 percentage points (root mean square, 106 crystals), or 2.1 for those of Fe and Co (19). So did an additive's effect on it in alloys without Fe or Co, missing by 0.8 in 10 series. The heat was compared with calorimetry on 52 crystals, and on 11 additions, whose effects it missed by 3.7 kJ for each mole of atoms, against a bar of 2.5, and the energy above rivals is unchecked.", "properties": {"change of volume": {"bar": "missed, with an error in an additive's effect of 1.01 percentage points in alloys with Fe or Co, the only ones that missed, against a bar of 1 and 1.7 for predicting no change", "least_change_taken_as_resolved": "2.2 percentage points"}, "heat of reaction": {"bar": "missed, with an error in a change of 11 kJ for each mole of atoms, against a bar of 8 and 27 for predicting no change", "least_change_taken_as_resolved": "11.1 kJ/mol of atoms"}}}, "warnings": "The compound is in the lowest of the ordered structures that were tried, which isn't always the one that is known, and it may form only when hot or under pressure. Most measured compounds of Cu, Ni, Fe and Co give out more heat than is calculated, so a positive heat needn't mean that one doesn't form. The rivals are the elements and a list of binary compounds, calculated in the same way, with no solid solutions or ternary compounds. Phonons aren't tested.", "volume_change_on_forming_from_the_solid_elements_percent": -4.68, "heat_of_formation_kJ_per_mole_of_atoms": -6.49, "energy_above_its_rivals_kJ_per_mole_of_atoms": 8.12, "rivals_lowest_mixture_by_shares_of_the_atoms": {"Au": 0.569, "Au10In3": 0.181, "AuSn": 0.083, "PtSn": 0.167}, "largest_move_of_an_atom_on_relaxing_angstrom": 0.23, "largest_strain_of_the_cells_shape_percent": 1.8, "passes_the_test_of_stability": true, "test_of_stability": "On relaxing, no atom moves by over 0.6 Å and the cell's shape strains by at most 12%. The crystal also lies at most 5 kJ for each mole of atoms above its rivals, or, if the compound without additives already lies above its own rivals, at most 5 kJ more than that.", "volume_cubic_angstrom_per_atom": 18.081, "density_g_per_cm3": 16.862, "structure_before_relaxing": {"cell_angstrom": [[7.6276, 0.0, 0.0], [0.7363, 7.592, 0.0], [3.4456, 3.1277, 7.5625]], "symbols": ["Au", "Au", "Au", "Au", "Au", "Sn", "Au", "Pt", "Au", "Au", "Au", "In", "Au", "Au", "Au", "Au", "Au", "Sn", "Pt", "Au", "Au", "Au", "Au", "Sn"], "fractional_positions": [[0.25395, 0.25395, 0.8307], [0.24605, 0.24605, 0.1693], [0.58685, 0.41315, 0.5], [0.33157, 0.66842, 0.66315], [0.58157, 0.41842, 0.83685], [0.75, 0.75, 0.5], [0.75395, 0.75395, 0.8307], [0.74605, 0.74605, 0.1693], [0.08685, 0.91315, 0.5], [0.83158, 0.16842, 0.66315], [0.08158, 0.91843, 0.83685], [0.25, 0.25, 0.5], [0.50395, 0.00395, 0.3307], [0.49605, 0.99605, 0.6693], [0.83685, 0.16315, 0.0], [0.58157, 0.41842, 0.16315], [0.83157, 0.16842, 0.33685], [0.0, 0.5, -0.0], [0.00395, 0.50395, 0.3307], [0.99605, 0.49605, 0.6693], [0.33685, 0.66315, -0.0], [0.08158, 0.91842, 0.16315], [0.33158, 0.66842, 0.33685], [0.5, -0.0, -0.0]]}, "structure_after_relaxing": {"cell_angstrom": [[7.6173, 0.0689, -0.1054], [0.8028, 7.6047, -0.045], [3.3723, 3.1355, 7.4379]], "symbols": ["Au", "Au", "Au", "Au", "Au", "Sn", "Au", "Pt", "Au", "Au", "Au", "In", "Au", "Au", "Au", "Au", "Au", "Sn", "Pt", "Au", "Au", "Au", "Au", "Sn"], "fractional_positions": [[0.25543, 0.25826, 0.82886], [0.24536, 0.24261, 0.16976], [0.58386, 0.41116, 0.49501], [0.33257, 0.66604, 0.6713], [0.58339, 0.41601, 0.83462], [0.76283, 0.73979, 0.47619], [0.74952, 0.75703, 0.81675], [0.7407, 0.74844, 0.16431], [0.08784, 0.91342, 0.50204], [0.83006, 0.17504, 0.6636], [0.0747, 0.92327, 0.83316], [0.24105, 0.25626, 0.49659], [0.50374, 0.00429, 0.33544], [0.48456, 0.99973, 0.67054], [0.84128, 0.16766, 0.00472], [0.58049, 0.41452, 0.16627], [0.83475, 0.15732, 0.34296], [-0.01506, 0.51027, 0.02217], [0.00925, 0.50494, 0.33103], [0.99711, 0.49714, 0.67525], [0.33652, 0.66207, 0.00119], [0.09459, 0.91574, 0.15672], [0.33274, 0.66472, 0.33958], [0.51271, -0.00574, 0.0019]]}, "additives_sites": "One ordered arrangement, the lowest that the learned potential PET-MAD found on relaxing candidates. It also gave the starting volume.", "run_times": ["search of arrangements with the learned potential PET-MAD (24 atoms): 65 s on 16 vCPUs (AMD EPYC).", "r²SCAN relaxation of the cell (24 atoms): 1,086 s on 16 vCPUs (AMD EPYC).", "r²SCAN relaxation of the cell (24 atoms): 2,058 s on 60 vCPUs (Intel Xeon).", "r²SCAN bands in the DFT code (24 atoms): 186 s on 60 vCPUs (Intel Xeon)."]}